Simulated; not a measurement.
{"formula": "HgMnSe2", "space_group": "R-3m", "property": "magnetic ground state among collinear orders", "method": {"name": "r²SCAN+rVV10", "program": "dft", "known_error": "On metals of V to Ni other than oxides and halides in our tests, it told rightly whether a magnet has a net moment or is an antiferromagnet in 82 of 96, made strong magnets' net moments 14% too large on average, and gave moments to 13 of 22 that have no magnetic order. Its competing phases and elements may have used any of our builds. Put on one zero, their energies agreed within 0.13 meV per atom in nine of ten, but about one magnetic run in fifty ended in another state."}, "notes": ["The moments are spins alone, and a site's is that within a sphere whose radius is about 0.4 of its atom's shortest bond.", "The values with spin–orbit coupling rest on a further run, with no atom moved and the spins started along c. All the others leave it out.", "The polarisation is averaged over about 0.1 eV.", "In our tests, without rVV10, r²SCAN made most magnetic metals' net moments too large, a few by over half. A weak moment can be several times too large, and even a large one may not be real.", "Without a U, r²SCAN+rVV10 can turn an insulating sulfide or selenide with moments into a metal, as r²SCAN did GaV₄S₈ in our tests, though most such metals had no gap in HSE06 either."], "caution": "Some of these results are doubtful; see the notes after them.", "values": {"magnetic_order": "ferromagnetic", "kind_of_order_is_decided_in_this_method": false, "net_moment_μB_per_formula_unit": 3.0, "magnetisation_T": 0.38, "site_moments_μB": {"Hg": -0.05, "Mn": 3.27, "Se": -0.14}, "spin_polarisation_at_fermi_level_percent": 98, "whole_band_gap_of_the_insulating_spin_eV": 0.53, "with_spin_orbit": {"sizes_of_spin_moments_μB": {"Mn": 3.27}, "net_spin_moment_μB_per_formula_unit": 3.01}, "without_it_on_the_same_k_points": {"sizes_of_spin_moments_μB": {"Mn": 3.27}, "net_spin_moment_μB_per_formula_unit": 3.0}, "list_of_orders": [{"order": "parallel spins", "energy_meV_per_magnetic_atom": 0}, {"order": "spins opposed in none of the Mn–Mn pairs at 3.53 Å, none at 6.11 Å and all at 8.77 Å", "energy_meV_per_magnetic_atom": 2.9}, {"order": "spins opposed in 1/3 of the Mn–Mn pairs at 3.53 Å, 2/3 at 6.11 Å and 1/6 at 8.77 Å", "energy_meV_per_magnetic_atom": 21}, {"order": "spins opposed in 2/3 of the Mn–Mn pairs at 3.53 Å, 2/3 at 6.11 Å and 1/3 at 8.77 Å", "energy_meV_per_magnetic_atom": 49}]}, "structure": {"cell": {"a": 3.523, "c": 25.727}, "sites": [["Hg", "3a", 0, 0, 0], ["Mn", "3b", 0, 0, 0.5], ["Se", "6c", 0, 0, 0.2216]], "relaxed_in": "r²SCAN+rVV10", "starting_structure": "a calculated one from the Alexandria database"}, "ground_state": {"method": "r²SCAN+rVV10", "program": "dft", "energy_above_hull_meV_per_atom": 98}, "notes_on_the_results": {"notes": ["By their coarse meshes of k-points, the list's energies can be several meV off.", "The crystal's strongest bonds, judged by their lengths, formed layers before its relaxation, and now form a three-dimensional network.", "Another structure of this formula, one built by analogy with a form of ZnMnSe₂, in space group R3m, lies 59 meV per atom below the crystal.", "The magnetic order is undecided, since the lowest states are too close to rank with confidence. One of them has opposed spins and no net moment, and the values are for another.", "This is the lowest state found from nine collinear starts. The list's distances and energies, per Mn, are from rougher runs with fewer k-points, on the structure relaxed from parallel spins. With the two compared states relaxed and with the full k-points, the best other state lies 1.7 meV per Mn higher. The list leaves out further states, from +51 up.", "It is a half-metal, with its gap in the minority spin."]}}